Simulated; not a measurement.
{"formula": "Ca8Rh2Ga", "space_group": "Cm", "property": "orbital make-up of the electronic states", "method": {"name": "r²SCAN, with Löwdin's projections of the states", "program": "our DFT code", "known_error": "In our tests on 61 crystals, our DFT code and VASP agreed within 0.05 eV on a centre and 1 point on a share nine times in ten, but another choice of orbitals often changes a share by 10 to 60% of itself, and typically moves a centre by 0.1 eV, or by 0.3 for an early metal's d and 0.7 for a metal's p."}, "notes": ["Our DFT code projects the states on free atoms' orbitals, made orthogonal by Löwdin's method, and our own script averages over energy, so counts and shares are approximate.", "A shell's centre is the mean energy of the middle 80% of its filled states, over all its element's atoms, and its marks are the means around their 10% and 90% points. Its count includes its share of the bonds, so a formally empty shell has one too.", "Energies are from the Fermi level, and states are counted down to −12 eV, or −17 for Ga 4s and Ga 4p. A shell may have gaps between its marks, so its centre is a mean and needn't be a level. Weight in a distant band can pull a mark far out, and the centre too.", "Densities of states are of both spins, and are converged to about 5%, except beside narrow peaks and in dips. Those at the Fermi level are averaged over about 0.1 eV, so beside a steep edge they take in its tail.", "The rest of the states lies in shells that aren't named, such as most elements' outer s, or in no orbital, as between the atoms. Most metals' empty p shells aren't projected on, so their neighbours' counts and shares take in part of that weight.", "The empty d shell of Ca is projected on for the shares, and not for the counts.", "The d shell of Ca is wide enough to take in part of the neighbours' states, so its weight at the Fermi level can be too high."], "values": {"filled_shells": {"Rh 4d": {"electrons_per_atom": 9.1, "centre_eV": -1.85, "lower_mark_eV": -2.2, "upper_mark_eV": -1.5}, "Ga 4s": {"electrons_per_atom": 1.7, "centre_eV": -5.66, "lower_mark_eV": -6.0, "upper_mark_eV": -2.7}, "Ga 4p": {"electrons_per_atom": 3.5, "centre_eV": -1.1, "lower_mark_eV": -2.4, "upper_mark_eV": -0.2}}, "states_at_the_fermi_level_per_eV_per_atom": 0.82, "mean_states_per_eV_per_atom_in_ranges_from_the_fermi_level": {"−1.5 to 0 eV": 0.57, "−0.3 to 0 eV": 0.64, "0 to 0.3 eV": 0.68, "0 to 1.5 eV": 0.77}, "shares_at_the_fermi_level_percent": {"Ca 3d": 50, "Ga 4p": 16, "Rh 4d": 5, "the rest": 28}, "states_at_the_fermi_level_per_eV_per_atom_of_its_element": {"Ca 3d": 0.57, "Rh 4d": 0.24, "Ga 4s": 0.021, "Ga 4p": 1.46}}, "structure": {"cell": {"a": 8.952, "b": 13.213, "c": 5.717, "beta": 104.4}, "sites": [["Ca", "2a", 0, 0, 0], ["Ca", "2a", 0.2508, 0, 0.5986], ["Ca", "4b", 0.1242, 0.2613, 0.7972], ["Ca", "4b", 0.321, 0.3656, 0.3765], ["Ca", "4b", 0.4294, 0.1343, 0.2113], ["Rh", "4b", 0.1259, 0.1842, 0.2981], ["Ga", "2a", 0.6226, 0, 0.8617]], "relaxed_in": "r²SCAN", "starting_structure": "a calculated one from the Alexandria database"}, "ground_state": {"method": "r²SCAN", "program": "our DFT code", "energy_above_hull_meV_per_atom": 79, "magnetic_order": "none", "kind_of_order_is_decided_in_this_method": false}, "notes_on_the_results": {"notes": ["Within 1.5 eV of the Fermi level the density of states, per eV and atom and averaged over about 0.1 eV, is highest (1.22) at the upper end of that range. Within 1.5 eV of the Fermi level it is lowest (0.45) at −0.90 eV."]}, "run_times": {"this_property": ["Our DFT code, r²SCAN single point with density of states, 2 runs (11 atoms, 175 k-points, 972-point k-mesh for the density of states): 2.0 to 2.3 min each on 16 vCPUs (AMD EPYC).", "Of these, the runs added for the analysis of the shells (methods run: r²SCAN) used 37 vCPU-minutes.", "Of these, the runs added for the analysis of the Fermi level (methods run: r²SCAN) used 32 vCPU-minutes.", "A calculation may also rest on runs that weren't added for it."]}}